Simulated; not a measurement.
{"formula": "Ti6In2O", "space_group": "C2/m", "property": "surface energy and work function", "of": {"face": "(0 0 1)", "terminations": ["O, with TiIn at 1.18 Å beneath it as cut", "TiIn, with 2 Ti at 0.09 Å beneath it as cut"]}, "method": {"name": "r²SCAN on a slab", "program": "dft", "known_error": "In our r²SCAN tests on four faces of Fe and Ni, work functions were 0.25 to 1.0 eV too low, and Fe's mean surface energy matched measurement; other magnets' are untested."}, "notes": ["The slab was started in the crystal's magnetic order, and no other was tried at the face.", "The surface stress is rough: in our test on one face of a metal, it went from 0.8 to 1.9 N/m with the mesh and the thickness.", "The moments are sizes, for each element's outermost atoms, however deep those lie. Each is within a sphere whose radius is about 0.4 of its atom's shortest bond, so a change in that bond at the face changes the value by that alone.", "The slab's two sides differ, so its energy and stress are their means, and any pair of numbers is in the order of the terminations.", "The slab is bare and stoichiometric. A learned potential (PET-OMat) chose its cut and starting positions, from which r²SCAN relaxed it, with its middle held. A reconstruction may have been missed, and no other thickness was tried.", "The remaining notes are on the crystal's structure and ground state.", "r²SCAN can give a metal moments that are too large, or that the real one lacks, and can choose the wrong order."], "values": {"mean_surface_energy_J_per_m2": 1.59, "work_function_eV": [4.37, 4.39], "mean_tensile_surface_stress_averaged_over_directions_N_per_m": 0.7, "outer_atoms_move_out_from_slab_middle_A": [{"O": -0.33}, {"Ti": -0.09, "In": 0.12}], "moment_within_spheres_of_topmost_atoms_μB": [{"Ti": 0.29}, {"Ti": 1.2}], "their_moment_within_spheres_in_the_crystal_μB": [{"Ti": 0.24}, {"Ti": 0.42}]}, "structure": {"cell": {"a": 10.444, "b": 5.845, "c": 4.804, "beta": 90.88}, "sites": [["Ti", "4i", 0.1685, 0, 0.2482], ["Ti", "8j", 0.0764, 0.2495, 0.7352], ["In", "4i", 0.3293, 0, 0.756], ["O", "2a", 0, 0, 0]], "relaxed_in": "r²SCAN", "starting_structure": "a calculated one from the Open Quantum Materials Database", "slab": {"atoms": 27, "thickness_A": 14.4, "surface_cell": {"a": 5.85, "b": 5.98, "gamma": 119.2}}}, "ground_state": {"method": "r²SCAN", "program": "dft", "energy_above_hull_meV_per_atom": 0, "magnetic_order": "antiferromagnetic"}, "notes_on_the_results": {"notes": ["The cut breaks 19.7 Ti–In (2.92 to 3.00 Å), 19.7 Ti–Ti (3.01 to 3.02 Å) and 9.8 Ti–O (2.10 to 2.11 Å) bonds per nm², for the two new faces together.", "Another cut of this face gives 1.57 J/m²."]}, "run_times": {"this_property": ["The learned potential PET-OMat, first guess at the structure, which DFT may not use (9 atoms): 7 s on 4 vCPUs (Intel Xeon).", "The learned potential PET-OMat, screening and relaxations of candidate slabs, 3 runs (at most 96 atoms): from 56 s (1 face) to 2.9 min (14 faces) on 16 vCPUs (AMD EPYC), summing to 5.0 min.", "r²SCAN relaxation in a fixed cell (18 atoms, 56 k-points, spin-polarised, cell with vacuum, 5 steps): 3.1 min on 4 vCPUs (AMD EPYC 9R45).", "r²SCAN relaxation in a fixed cell (27 atoms, 56 k-points, spin-polarised, cell with vacuum, 5 steps): 5.0 min on 16 vCPUs (Intel Xeon 6975P-C).", "r²SCAN relaxation in a fixed cell, 2 runs (spin-polarised, cell with vacuum): 10 s (27 atoms, 49 k-points, 5 steps) and 39 s (54 atoms, 28 k-points, 7 steps) on one H100 GPU.", "r²SCAN single point (18 atoms, 120 k-points, spin-polarised, cell with vacuum): 4.8 min on 4 vCPUs (AMD EPYC 9R45).", "r²SCAN single point, 5 runs (spin-polarised): from 99 s (9 atoms, 1,400 k-points) to 7.8 min (54 atoms, 60 k-points, cell with vacuum) on 16 vCPUs, summing to 18 min.", "r²SCAN single point, 2 runs (spin-polarised): 8 s (9 atoms, 1,560 k-points) and 14 s (27 atoms, 120 k-points, cell with vacuum) on one H100 GPU.", "Together these used 8.1 vCPU-hours and 71 s of an H100.", "These runs were for 4 cuts of its faces together."]}}